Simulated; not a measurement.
{"formula": "TaV4Mo5", "space_group": "P4/mmm", "property": "orbital make-up of the electronic states", "method": {"name": "r²SCAN, with Löwdin's projections of the states", "program": "our DFT code", "known_error": "In our tests on 61 crystals, our DFT code and VASP agreed within 0.05 eV on a centre and 1 point on a share nine times in ten, but another choice of orbitals often changes a share by 10 to 60% of itself, and typically moves a centre by 0.1 eV, or by 0.3 for an early metal's d and 0.7 for a metal's p."}, "notes": ["Our DFT code projects the states on free atoms' orbitals, made orthogonal by Löwdin's method, and our own script averages over energy, so counts and shares are approximate.", "A shell's centre is the mean energy of the middle 80% of its filled states, over all its element's atoms, and its marks are the means around their 10% and 90% points. Its count includes its share of the bonds, so a formally empty shell has one too.", "Energies are from the Fermi level, and states are counted down to −17 eV. A shell may have gaps between its marks, so its centre is a mean and needn't be a level. Weight in a distant band can pull a mark far out, and the centre too.", "Densities of states are of both spins, and are converged to about 5%, except beside narrow peaks and in dips. Those at the Fermi level are averaged over about 0.1 eV, so beside a steep edge they take in its tail.", "The rest of the states lies in shells that aren't named, such as most elements' outer s, or in no orbital, as between the atoms. Most metals' empty p shells aren't projected on, so their neighbours' counts and shares take in part of that weight.", "These states are calculated without spin–orbit coupling, which would split Ta 5d."], "values": {"filled_shells": {"Ta 5d": {"electrons_per_atom": 3.9, "centre_eV": -2.28, "lower_mark_eV": -4.2, "upper_mark_eV": -0.5}, "V 3d": {"electrons_per_atom": 3.9, "centre_eV": -1.56, "lower_mark_eV": -3.4, "upper_mark_eV": -0.3}, "Mo 4d": {"electrons_per_atom": 5.4, "centre_eV": -2.11, "lower_mark_eV": -3.8, "upper_mark_eV": -0.5}}, "states_at_the_fermi_level_per_eV_per_atom": 0.66, "mean_states_per_eV_per_atom_in_ranges_from_the_fermi_level": {"−1.5 to 0 eV": 1.37, "−0.3 to 0 eV": 1.0, "0 to 0.3 eV": 0.56, "0 to 1.5 eV": 0.56}, "shares_at_the_fermi_level_percent": {"Mo 4d": 38, "V 3d": 38, "Ta 5d": 6, "the rest": 19}, "states_at_the_fermi_level_per_eV_per_atom_of_its_element": {"Ta 5d": 0.37, "V 3d": 0.62, "Mo 4d": 0.5}}, "structure": {"cell": {"a": 3.094, "c": 15.442}, "sites": [["Ta", "1a", 0, 0, 0], ["V", "2g", 0, 0, 0.2048], ["V", "2g", 0, 0, 0.4018], ["Mo", "1d", 0.5, 0.5, 0.5], ["Mo", "2h", 0.5, 0.5, 0.1077], ["Mo", "2h", 0.5, 0.5, 0.304]], "relaxed_in": "r²SCAN", "starting_structure": "a calculated one from the Alexandria database"}, "ground_state": {"method": "r²SCAN", "program": "our DFT code", "energy_above_hull_meV_per_atom": 26, "magnetic_order": "none"}, "notes_on_the_results": {"notes": ["Within 1.5 eV of the Fermi level the density of states, per eV and atom and averaged over about 0.1 eV, is highest (1.78) at −0.55 eV. It stays above half of that from −2.53 to −0.12 eV, which reaches beyond those 1.5 eV. Within 1.5 eV of the Fermi level it is lowest (0.39) at +0.55 eV."]}, "run_times": {"this_property": ["Our DFT code, r²SCAN single point with density of states (10 atoms, 363 k-points, 2,205-point k-mesh for the density of states): 13 s on 16 vCPUs (AMD EPYC)."]}}